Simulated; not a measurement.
{"step": "Mo(NH)Cl* + H* → Mo(NH)* + HCl*", "face": "β-Mo₂N(001)", "about": "Part of a network of reactions for the thermal atomic layer deposition of Mo2N on itself. The slab was cut from the crystal at rev-vdW-DF2's lattice (a = 4.244, c = 7.987 Å), and is 10.3 Å thick, with its lowest 67% of atoms held and Mo and N outermost. In rev-vdW-DF2 it had the lowest surface energy of 12 endings with the film's own formula, of 8 low-index faces that aren't polar, each in its smallest cell. In rev-vdW-DF2's tests of this slab with Cl, CO and an adatom, a finer k-mesh than the energies' moved an energy of adsorption by up to 0.03 eV (1.3%), a wider cell (where the site was the same) by 0.01 eV (0.4%), and more held layers by 0.01 eV (0.6%), where the percentages are of those energies' mean size. In rev-vdW-DF2 3.5% of the bulk crystal's phonon modes are imaginary, down to 125i cm⁻¹, so it may distort, though this slab didn't. By that functional's static energies this ending would take up more N wherever the film is stable, so a lone fragment here binds to a face that would probably be partly covered. Vibrations are taken on a rigid slab, so by the reduced mass the stretch of a bond to one of its N, other than H's, can be a quarter or more too low. The film is taken to be this form of the crystal, though it may grow in another, or be amorphous.", "method": "Plane-wave PAW DFT in our DFT code. rev-vdW-DF2 made the structures and vibrations, from starts that learned potentials proposed, and r²SCAN+rVV10, optB88-vdW and RPBE are single points on those structures. optB88-vdW is close kin to rev-vdW-DF2, so their agreement shows little, and RPBE has no dispersion, so it binds large fragments too weakly. A star marks what is adsorbed. Each fragment is alone in its cell on a clean face, where a film that grows is crowded and rough. Energies are electronic, with no zero-point energy unless they say so. The slab is Mo72N36, with its lowest 72 atoms held, in a cell of 1.08 nm² by 25 Å, with a dipole correction. Its k-mesh is 2×2 shifted for structures and 3×3 shifted for energies, which are extrapolated from a Gaussian smearing of 0.2 eV. Each energy had a search for lower electronic states. rev-vdW-DF2's also tested for a magnet, and the other methods have spin only where it found one. Wavenumbers are with the slab held still, so by the reduced mass the stretch of a bond to one of its atoms is too low, by up to about half where that atom is much the lighter. Reactants and products are each at their lowest found, and apart, from runs that aren't among those timed here. Atoms count as bonded within 1.22 times the sum of their covalent radii plus 0.1 Å, and hollows of different stacking aren't told apart.", "search": "The learned potential PET-MAD began 36 scans and 80 guesses with the bonds half made, and refined the lowest. DFT tried 1 of the lowest paths, and a lower one may exist. Moves between sites and conformers are taken to be faster than the step. One calculator jumped between all these structures, which is the likely cause of any warning on its trajectory's energy.", "known_errors": ["Against 15 barriers of small molecules on Ru, Rh, Ir and NiAl, derived from measurements (three are those of functionals that match molecular beams, one of them RPBE), the mean absolute error was 0.41 eV (46% of the mean size) in rev-vdW-DF2, 0.50 (55%) in r²SCAN+rVV10, 0.35 (39%) in optB88-vdW and 0.16 (18%) in RPBE. On average rev-vdW-DF2 put the 7 from the gas 0.56 eV (77%) too low, the 5 splittings on the surface 0.29 eV (31%) too low and the 3 recombinations 0.28 eV (22%) too high. In rev-vdW-DF2, 29 differences between them of over 0.2 eV (0.87 on average) were 58% off, and 86% had the right sign. So rev-vdW-DF2 missed our pass mark (0.2 eV and 25%, with differences under 50% off and 85% right in sign). RPBE met it. Trends between faces are barely tested. No measured case had a halogen, a precursor or a large ligand, or was on Mo or a silicide.", "In all 26 whole reactions that were checked against tabulated enthalpies (of metal halides, carbonyls and RuO₄), all four methods put the way from the gaseous precursor to the film too far uphill, by a mean 1.6 to 1.9 eV a molecule (47% to 57% of the mean size). Their spread doesn't show this error, and how it's shared among the steps is unknown.", "A random 162 steps were searched again on PET-MAD alone, about three times as hard and from another seed. In rev-vdW-DF2 its top was over 0.1 eV lower (about 14% of a typical barrier) in 24, and that much higher in 11. Only 10 of the lower ones were converged saddles that lead to the products, and those were at most 0.5 eV lower.", "As a test of the program alone, VASP made r²SCAN+rVV10 single points on the same structures for 1099 steps of smaller fragments without spin. Its barriers differed from our DFT code's by a mean 0.004 eV (0.6% of their mean size), and by at most 0.03."], "outcome": "On the lowest proposed path DFT couldn't converge this step's saddle, so the barrier is only an estimate, which may be too high or too low. The top is no stationary point: DFT relaxed it with its reacting coordinates held where PET-MAD's path was highest, and with springs on any other bond within the adsorbate that was about to part. ", "reaction_energy_eV": {"rev-vdW-DF2": 2.87, "r²SCAN+rVV10": 3.05, "optB88-vdW": 2.83, "RPBE": 2.76, "range": "0.29 eV, 10% of their mean size (0.22 eV without RPBE)", "signs": "agree"}, "in_rev-vdW-DF2": {"apart": {"Mo(NH)Cl*": "Mo to 4 Mo; Cl to 1 Mo; N to 1 Mo", "H*": "H to 4 Mo", "Mo(NH)*": "Mo to 4 Mo; N to 1 Mo", "HCl*": "Cl to 1 Mo"}, "at_the_top": {"bonds_to_the_slab_Å": {"Mo1–N(s)": [1.96], "Mo1–Mo(s)": [2.5, 2.8, 2.8, 3.15], "Cl2–Mo(s)": [2.71], "N3–Mo(s)": [2.02]}, "own_bonds_Å": {"Mo1–N3": 1.91, "N3–H4": 1.02, "Cl2–H5": 1.3}, "bader_charge_e": -0.25, "bader_charges_e": {"Mo1": 0.67, "Cl2": -0.35, "N3": -1.2, "H4": 0.37, "H5": 0.26}, "work_function_eV": {"clean": 4.15, "with_it": 3.84}, "d_band_centre_of_the_bonded_atoms_when_clean_eV": -0.29, "largest_move_of_a_slab_atom_Å": 0.39, "wavenumbers_cm-1": "340i 266i 60 70 93 139 165 181 278 415 473 670 748 2408 3373", "structure_Å": "Mo1 0.00 0.00 1.53; Cl2 -1.45 -4.51 2.39; N3 1.30 1.34 1.93; H4 1.79 1.84 2.68; H5 -1.16 -3.28 2.06; Mo(s) -1.72 1.22 -0.30; Mo(s) 1.23 -1.73 -0.29; N(s) -0.35 -0.36 -0.36; Mo(s) 1.35 1.35 -0.08; Mo(s) -1.86 -1.82 -0.24; Mo(s) -1.73 -4.76 -0.30"}}, "doubts": ["Some of these results are doubtful; see the notes after them."], "notes_on_the_results": {"doubts": ["Mo(NH)* had the program's warning on its electronic state: density in vacuum.", "The top had the program's warning on its electronic state: density in vacuum."]}, "run_times": ["a search for a fragment's poses with the learned potential PET-MAD (112 atoms): 535 s on 16 vCPUs (Intel Xeon).", "a search for a step's saddles with the learned potential PET-MAD (113 atoms): 1,632 s on 16 vCPUs (Intel Xeon).", "rev-vdW-DF2 search for a saddle and its ends in our DFT code, with the learned potential PET-MAD choosing the steps (113 atoms): 2,316 s on 16 vCPUs (Intel Xeon).", "rev-vdW-DF2 relaxation of a slab in our DFT code (108 atoms): 56 s on 16 vCPUs (AMD EPYC).", "rev-vdW-DF2 single point on a slab in our DFT code, with a search for lower electronic states, 3 runs (108 to 113 atoms): 35 to 781 s each on 16 vCPUs (AMD EPYC, Intel Xeon).", "r²SCAN+rVV10 single point on a slab in our DFT code, with a search for lower electronic states, 2 runs (108 to 113 atoms): 209 to 332 s each on 16 vCPUs (AMD EPYC, Intel Xeon).", "optB88-vdW single point on a slab in our DFT code, with a search for lower electronic states, 2 runs (108 to 113 atoms): 70 to 247 s each on 16 vCPUs (AMD EPYC, Intel Xeon).", "RPBE single point on a slab in our DFT code, with a search for lower electronic states, 2 runs (108 to 113 atoms): 132 to 180 s each on 16 vCPUs (Intel Xeon).", "rev-vdW-DF2 force constants of an adsorbate by finite differences in our DFT code (113 atoms): 701 s on 16 vCPUs (AMD EPYC)."]}